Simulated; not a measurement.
{"formula": "Pb2ThF8", "space_group": "C2/m", "property": "effective masses", "method": {"name": "r²SCAN+rVV10 without spin–orbit coupling or phonons, as the bare bands' conductivity masses, averaged over each edge's carriers at 300 K", "program": "The DFT code and BoltzTraP2 26.3.1"}, "notes": ["By the lengths of its bonds it only just counts as layered, so the mass within its layers needn't be that of separate sheets.", "A carrier's mass is the harmonic mean over directions.", "The distance to the next band is the least at one k-point, among the states within 0.1 eV of the edge.", "In reality an actinide's 5f bands are much changed by spin–orbit coupling and by correlation, which are left out, so the figures for any edge that is made of them are only a rough guide.", "Coordinates of k are in the reciprocal axes of the conventional cell.", "The remaining notes are on the crystal's structure and ground state.", "Without spin–orbit coupling, the gap in r²SCAN+rVV10 of a halide of Tl or Pb is typically about 10% too narrow.", "With spin–orbit coupling a gap in r²SCAN+rVV10 is usually too narrow, so it needn't be nearer the real one than the gap without."], "caution": "Some of these results are doubtful; see the notes after them.", "values": {"electron_mass_mₑ": 0.96, "electron_masses_by_direction_mₑ": {"at 16° from the normal to the bc plane": 0.79, "along b": 0.86, "at 16° from c": 1.4}, "electron_mass_within_layers_mₑ": 0.83, "electron_density_of_states_mass_mₑ": 1.5, "effective_density_of_conduction_states_at_300_K_per_cm3": 4.8e+19, "conduction_bottom_at": "near k = (1.34, 0, −0.38)", "distance_to_the_next_conduction_band_eV": 0.37, "hole_mass_mₑ": 4.6, "hole_masses_by_direction_mₑ": {"along b": 3.8, "at 9° from the normal to the bc plane": 4.8, "at 9° from c": 5.7}, "hole_mass_within_layers_mₑ": 4.3, "hole_density_of_states_mass_mₑ": 7.5, "effective_density_of_valence_states_at_300_K_per_cm3": 5.2e+20, "valence_top_at": "near k = (1, 0.4, −0.5)", "distance_to_the_next_valence_band_eV": 0.04}, "structure": {"cell": {"a": 14.52, "b": 4.099, "c": 5.787, "beta": 111.51}, "sites": [["Pb", "4i", 0.3162, 0, 0.3239], ["Th", "2a", 0, 0, 0], ["F", "4i", 0.0967, 0, 0.4104], ["F", "4i", 0.1501, 0, 0.9509], ["F", "4i", 0.2914, 0, 0.7032], ["F", "4i", 0.4823, 0, 0.1962]], "relaxed_in": "r²SCAN+rVV10", "starting_structure": "a calculated one from the Alexandria database"}, "ground_state": {"method": "r²SCAN+rVV10", "program": "dft", "energy_above_hull_meV_per_atom": 38, "magnetic_order": "none"}, "notes_on_the_results": {"notes": ["The remaining notes are on the crystal's structure and ground state.", "The crystal lies 38 meV per atom above another structure of this formula, one from our own calculations in space group P-1."], "on_the_method": {"known_error": "We have no test on bands as narrow as its holes', whose masses depend strongly on the functional, and whose real carriers often hop as small polarons."}}, "run_times": {"this_property": ["r²SCAN+rVV10 single point with band energies, 5 runs (11 atoms, 64 k-points): from 5 s (bands at 263 k-points) to 12 s (bands at 289 k-points) on 16 vCPUs, summing to 35 s.", "r²SCAN+rVV10 single point with band energies (11 atoms, 64 k-points, bands at 2 k-points): 12 s on 4 vCPUs (Intel Xeon).", "BoltzTraP2, band interpolation and Boltzmann transport (11 atoms, 4 bands, 606 irreducible k-points): 6 s on 4 vCPUs (AMD EPYC).", "Together these used 11 vCPU-minutes."]}}